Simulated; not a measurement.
{"formula": "Ca2CuZn2P3", "space_group": "P6_3/mmc", "property": "band gap", "method": {"name": "HSE06, without phonons or spin–orbit coupling, but for the values that name the coupling", "program": "dft", "known_error": "In our tests on 80 compounds of Cu or Ag, HSE06 missed the measured gap by 0.35 eV on average, and was usually too narrow."}, "values": {"band_gap_eV": 0.88, "gap_type": "indirect", "valence_top_at": "Γ", "conduction_bottom_at": "M", "least_direct_gap_eV": 1.28, "least_direct_gap_at": "Γ", "band_gap_with_spin_orbit_eV": 0.86}, "structure": {"cell": {"a": 4.014, "c": 21.466}, "sites": [["Ca", "4e", 0, 0, 0.1586], ["Cu", "2c", "1/3", "2/3", 0.25], ["Zn", "4f", "1/3", "2/3", 0.5425], ["P", "2d", "1/3", "2/3", 0.75], ["P", "4f", "1/3", "2/3", 0.075]], "relaxed_in": "r²SCAN", "starting_structure": "a measured one from the Crystallography Open Database"}, "ground_state": {"method": "r²SCAN", "program": "dft", "energy_above_hull_meV_per_atom": 0, "band_gap_eV": 0.43, "magnetic_order": "none"}, "notes_on_the_results": {"notes": ["The gap with spin–orbit coupling is HSE06's, less the 0.02 eV that the coupling takes from the gap in r²SCAN on this structure."]}, "run_times": {"this_property": ["HSE06 single point with band energies (16 atoms, 98 k-points, bands at 1 k-point): 2.3 min on 16 vCPUs (Intel Xeon).", "r²SCAN+SOC single point with band energies (16 atoms, 98 k-points, with a search for the band edges): 5.8 min on 16 vCPUs (AMD EPYC).", "Together these used 2.2 vCPU-hours.", "Of these, the runs added for a study of the band edges with spin–orbit coupling used 93 vCPU-minutes."]}}